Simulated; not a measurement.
{"formula": "KF", "space_group": "Fm-3m", "property": "the thermal expansion, the Grüneisen parameter, and the volume and bulk modulus when warm", "method": {"name": "quasi-harmonic phonons, starting from the crystal as relaxed in r²SCAN", "program": "The DFT code; the learned potential PET-OMAD; the learned potential PET-MAD; the learned potential PET-OMat", "settings": {"functional": "r2SCAN", "axes": false}, "run_in": "r²SCAN", "by_quantity": ["bulk modulus: r²SCAN, Reuss's bound at 300 K", "Grüneisen parameter, linear thermal expansion: r²SCAN, quasi-harmonic to first order, at 300 K", "heat capacity: r²SCAN, quasi-harmonic to first order, at constant pressure, with the electrons' part, if any, at 300 K"], "in_general": "Phonons at a few wavevectors are calculated with the crystal pulled and pushed, after relaxing it in the chosen functional. Grüneisen's relation gives the expansion, at the volume of 0 K. Further anharmonicity and magnetic disorder are left out. For 50 simple crystals at 300 K, PBEsol and r²SCAN were typically 5–10% off measurement, and one time in ten a quarter off (Adachi, 2009; Corruccini and Gniewek, 1961; others). The DFT code gives the forces and stresses. Our own scripts take the compliance and the phonons by finite differences, and sum over the modes. Learned potentials, on structures that they relaxed, usually guide the choice of wavevectors and swelling.", "caveats": ["Learned potentials only chose its wavevectors and screened its stability.", "Here the full approximation takes each frequency as a straight line in the strain. In our test on seven cubic crystals, a fifth to a third of its rise over the first-order value came from that simplification.", "This first-order formula was chosen here over the full quasi-harmonic one because it matched measured expansions better, and this crystal may have been among those compared."]}, "caution": "Some of these results are doubtful; see the notes after them.", "structure": {"cell": {"a": 5.318}, "sites": [["K", "4a", 0, 0, 0], ["F", "4b", 0.5, 0.5, 0.5]], "relaxed_in": "r²SCAN", "starting_structure": "a measured one from the Crystallography Open Database"}, "values": {"mean_linear_thermal_expansion_at_300_K_by_r²SCAN_in_10⁻⁶/K": 31.1, "mean_linear_thermal_expansion_from_300_to_1000_K_by_r²SCAN_in_10⁻⁶/K": null, "mean_Grüneisen_parameter_at_300_K_by_r²SCAN": 1.52, "thermal_pressure_coefficient_at_300_K_by_r²SCAN_in_MPa/K": 3.12, "Reuss_bulk_modulus_at_300_K_by_r²SCAN_in_GPa": "30.8 (and 35.3 at 0 K without vibrations)", "heat_capacity_at_constant_pressure_at_300_K_by_r²SCAN_in_J/(K·mol_of_atoms)": 24.6, "volume_at_300_K_with_vibrations_by_r²SCAN_in_Å³_per_atom": "19.4 (and 18.80 without them)", "mean_linear_thermal_expansion_at_300_K_in_the_full_quasi-harmonic_approximation_by_r²SCAN_in_10⁻⁶/K": null, "share_of_the_positive_part_of_the_expansion_at_300_K_that_modes_with_a_negative_Grüneisen_parameter_cancel_by_r²SCAN_in_%": 5}, "notes_on_the_results": {"notes": ["Thermal expansion, quasi-harmonic to first order, in the DFT code with r²SCAN. The phonons are frozen waves at 5 special wavevectors, in supercells of up to 8 atoms, with the crystal pulled and pushed by up to 0.8%. The wavevectors were chosen by the learned potentials PET-OMAD and PET-MAD, which give 38.5 and 27.7 × 10⁻⁶/K for the mean coefficient, on structures that the potentials relaxed and DFT didn't. In our tests such a set typically missed a denser one's mean coefficient by 1%, and one time in ten by 4%.", "At 300 K the mean linear coefficient is 31.1 × 10⁻⁶/K. The mean coefficient is 19.8 at 100 K, 28.8 at 200 K, 31.9 at 400 K and 32.3 at 500 K. By 700 K its mean length has changed by over 1.7%, beyond which this first-order theory isn't trusted. At face value, and if the crystal stays solid, it gives 32.7 at 700 K, 32.9 at 1000 K, 32.9 at 1300 K and an average of 32.4 from 300 to 1000 K, which isn't counted as a result. The modes and the stiffness are kept as at 0 K, so a real crystal's coefficient usually rises further when hot.", "At 300 K the coefficient is the mean Grüneisen parameter, 1.52, times the heat capacity, 2.06 J/(K cm³), over three times the bulk modulus, 33.5 GPa by Reuss's bound, all at the volume that zero-point motion gives at 0 K. The first two multiply to the thermal pressure coefficient, by which the pressure rises at fixed volume: 3.12 MPa/K. The full quasi-harmonic approximation, which lets the crystal soften as it swells, gives 38.4 × 10⁻⁶/K, which differs by over 15%, and so isn't counted as a result. In our test on alkali halides it was, in PBEsol, 30 to 60% above measurement, and in r²SCAN 10 to 25%, while the first-order value was within 10% in both. Here the full approximation takes each frequency as a straight line in the strain. In our test on seven cubic crystals, a fifth to a third of its rise over the first-order value came from that simplification.", "The lowest third of the modes, at 104 cm⁻¹ on average and with 81% of their kinetic energy on K, have a Grüneisen parameter of 0.83, and add 5.8 × 10⁻⁶/K to the mean coefficient. For the middle third (167 cm⁻¹, 52% on F) those are 1.82 and 12.5, and for the highest (219 cm⁻¹, 78% on F) 1.94 and 12.8. In our test, a finer set of wavevectors typically moved such a parameter by under 0.1, but by up to 0.4, and a frequency by up to 6%. Modes with a negative Grüneisen parameter cancel 5% of what the rest adds.", "Zero-point motion changes the static crystal's volume by +1.24%, and warming to 300 K by a further +1.92%, which makes 19.40 Å³ per atom. That takes the bulk modulus from the static crystal's 35.3 GPa to 30.8. The heat capacity at 300 K is 23.6 J/(K·mol of atoms) at constant volume, and 24.6 at constant pressure.", "The calculated modes' frequencies follow, in cm⁻¹ at the volume of 0 K, with each one's Grüneisen parameter under an even pressure in brackets. At q = (1/4, 1/4, 1/4), which stands for 12.5% of the zone: 2 × 77 (2.15), 117 (1.24), 2 × 182 (2.43), 299 (1.17). At q = (1/2, 0, 0), which stands for 12.5% of the zone: 2 × 62 (−0.93), 143 (2.55), 2 × 191 (2.58), 264 (0.90). At q = (3/4, 1/4, 1/4), which stands for 37.5% of the zone: 100 (0.83), 130 (1.19), 159 (0.71), 185 (2.54), 192 (2.55), 230 (1.41). At q = (1/2, 1/2, 0), which stands for 25.0% of the zone: 105 (−0.45), 115 (2.38), 162 (1.79), 172 (2.23), 196 (2.58), 252 (1.10). At W, which stands for 12.5% of the zone: 2 × 134 (−0.33), 137 (1.82), 195 (1.84), 2 × 199 (2.55). Here q is in the reciprocal axes of the conventional cell.", "In DFT the crystal is stable at the wavevectors that were calculated, near the volume that zero-point motion gives it, and hasn't been tested elsewhere. It is stable throughout the zone in the learned potentials PET-OMAD, PET-MAD and PET-OMat, on structures that the potentials relaxed and DFT didn't. Left out are defects, melting and other changes of phase, and any anharmonicity beyond the modes' shift with strain."], "on_the_method": {"caveats": ["The wavevectors were chosen by the learned potentials PET-OMAD and PET-MAD, which give 38.5 and 27.7 × 10⁻⁶/K for the mean coefficient, on structures that the potentials relaxed and DFT didn't. In our tests such a set typically missed a denser one's mean coefficient by 1%, and one time in ten by 4%.", "The full quasi-harmonic approximation, which lets the crystal soften as it swells and here, as a simplification, takes each frequency as a straight line in the strain, gives 38.4 × 10⁻⁶/K, which differs by over 15%, and so isn't counted as a result. In our test on alkali halides it was, in PBEsol, 30 to 60% above measurement, and in r²SCAN 10 to 25%, while the first-order value was within 10% in both.", "For the middle third (167 cm⁻¹, 52% on F) those are 1.82 and 12.5, and for the highest (219 cm⁻¹, 78% on F) 1.94 and 12.8. In our test, a finer set of wavevectors typically moved such a parameter by under 0.1, but by up to 0.4, and a frequency by up to 6%."]}}, "run_times": {"this_calculation": ["The learned potential PET-OMAD, relaxation, and quasi-harmonic phonons in supercells (2-atom unit cell): 29 s on 4 vCPUs (AMD EPYC).", "The learned potential PET-MAD, relaxation, and quasi-harmonic phonons in supercells (2-atom unit cell): 35 s on 4 vCPUs (AMD EPYC).", "The learned potential PET-OMat, relaxation, and quasi-harmonic phonons in supercells (2-atom unit cell): 27 s on 4 vCPUs (AMD EPYC).", "r²SCAN single point, 18 runs: from 1 s (2 atoms, 8×8×8 k-mesh) to 17 s (8 atoms, 72 k-points) on 4 vCPUs (Intel Xeon), summing to 2.8 min.", "Together these used 17 vCPU-minutes."]}}